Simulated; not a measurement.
{"formula": "Fe2RhCu", "space_group": "Cmmm", "property": "optical response and colour of a metal", "method": {"name": "r²SCAN", "program": "dft", "known_error": "In our tests on 21 metals, its reflectance near 633 nm missed the measured one by 4 percentage points in the median, but by 19 to 28 in copper, TiN and AuAl₂, and in an earlier test by 38 in VN."}, "notes": ["The spectrum is that of independent particles, without local fields or spin–orbit coupling. The free electrons' damping isn't calculated, but taken as 0.1 eV. The transitions between bands are smeared by 0.1 eV, and their lifetimes, which would smooth peaks and dips, are left out.", "A reflectance is a flat surface's at normal incidence, and the colour is that of its mirror reflection in daylight. They and ε are means over polarisations. The film is free-standing and has that mean ε, and the sunlight is AM1.5G. The sphere is far smaller than the wavelength, and a value for a range is a mean over photon energy.", "r²SCAN puts the filled d bands of Cu too high, so any transitions from them begin too low, in a true metal by some tenths of an eV. These are the figures of the magnetic order that is given, and can change much with that order. The plasma energy and colour can be far off if the moments are false.", "The lowest plasmon is taken as the first energy at which ε₁ rises through zero with an ε₂ under 2, or under 5 if that zero is sharp.", "The remaining notes are on the crystal's structure and ground state.", "r²SCAN puts the magnetic metals Cr, Fe and Co too low in energy beside many of their compounds, so one that has been made can seem unstable, most of all where that element is among its competing phases.", "r²SCAN can give a metal moments that are too large, or that the real one lacks, and can choose the wrong order."], "caution": "The crystal's structure or ground state is in some doubt; see the notes after the results.", "structure": {"cell": {"a": 5.207, "b": 7.065, "c": 2.758}, "sites": [["Fe", "4e", 0.25, 0.25, 0], ["Rh", "2c", 0.5, 0, 0.5], ["Cu", "2d", 0, 0, 0.5]], "relaxed_in": "r²SCAN", "starting_structure": "a calculated one from the Alexandria database"}, "values": {"unscreened_plasma_energy_of_free_electrons_eV": 5.88, "least_unscreened_plasma_energy_over_polarisations_eV": 5.49, "polarisation_of_plasmon_and_onset": "along a", "lowest_plasmon_eV": null, "interband_onset_eV": null, "reflectance_percent": {"450 nm": 59, "550 nm": 60, "633 nm": 62, "650 nm": 62}, "permittivity_at_633_nm": {"ε1": -5.1, "ε2": 26}, "interband_ε2": {"0.5 eV": 38, "0.75 eV": 30, "1 eV": 33, "1.25 eV": 30, "1.5 eV": 28, "2 eV": 25, "3 eV": 15, "5 eV": 7.0}, "plasmonic_quality_−ε1/ε2_at_633_nm": 0.19, "colour_CIELAB": {"L*": 82, "a*": 0, "b*": 2, "C*": 2}, "sunlight_absorbed_by_an_opaque_piece_percent": 36, "daylight_through_a_10_nm_film_percent": 18, "width_of_hyperbolic_range_eV": 0.0, "absorption_of_a_small_sphere_in_water_um2_per_um3": {"400 to 700 nm": 13, "700 to 1350 nm": 4.5}, "mean_interband_ε2_from_800_to_2500_nm": 31}, "ground_state": {"method": "r²SCAN", "program": "dft", "energy_above_hull_meV_per_atom": 123, "magnetic_order": "ferromagnetic"}, "notes_on_the_results": {"notes": ["The free electrons' plasma energy is 5.88 eV (6.4 along a, 5.8 along b and 5.5 along c). The plasmon is given for light polarised along a, where the crystal conducts best. That polarisation's ε₁ first rises through zero at 9.95 eV, but with an ε₂ of 2.2 that is too damped to count as a plasmon. With such a loss a zero counts only if its width is under a fifth of its energy, and this one's width is 7.62 eV. That polarisation has no plasmon up to 24 eV.", "For light polarised along a, the ε₂ of the transitions between bands is already over 1 at 0.3 eV, the lowest energy that is looked at, so no onset is given.", "At 633 nm, depending on the polarisation, it reflects 65% along a, 59% along b and 60% along c, a contrast of 6 points.", "The absorption of a small sphere of it in water has no strong, clear peak between 0.5 and 5 eV, but rises to 77 μm² per μm³ by 5 eV. The sphere's plasmon needs ε₁ near −3.5 and a small ε₂.", "From 1.02 eV to 1.71 eV, ε₁ is negative for one polarisation and positive for another, and that is the widest of several such stretches. But to count as hyperbolic it has to be larger in size than ε₂ in both, and no such range is 0.05 eV wide. Within that stretch it comes nearest at 1.20 eV, where ε is −14 + 34i along a, −10 + 29i along b and 2.9 + 34i along c.", "The remaining notes are on the crystal's structure and ground state.", "The ground state leaves out spin–orbit coupling, which is strong on Rh, and can change or remove the moments, and with them the order and any gap."]}, "run_times": {"this_property": ["r²SCAN single point with independent-particle optics (4 atoms, 4,056 k-points, 2,028-point k-mesh for the optics, 71 bands, k·p interpolation between the k-points, spin-polarised): 79 s on 16 vCPUs (Intel Xeon)."]}}